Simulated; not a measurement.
{"formula": "Sr2Cu2Ga", "space_group": "Immm", "property": "optical response and colour of a metal", "method": {"name": "r²SCAN", "program": "dft", "known_error": "In our tests on 21 metals, its reflectance near 633 nm missed the measured one by 4 percentage points in the median, but by 19 to 28 in copper, TiN and AuAl₂, and in an earlier test by 38 in VN."}, "notes": ["The spectrum is that of independent particles, without local fields or spin–orbit coupling. The free electrons' damping isn't calculated, but taken as 0.1 eV. The transitions between bands are smeared by 0.1 eV, and their lifetimes, which would smooth peaks and dips, are left out.", "A reflectance is a flat surface's at normal incidence, and the colour is that of its mirror reflection in daylight. They and ε are means over polarisations. The film is free-standing and has that mean ε, and the sunlight is AM1.5G. The sphere is far smaller than the wavelength, and a value for a range is a mean over photon energy.", "r²SCAN puts the filled d bands of Cu too high, so any transitions from them begin too low, in a true metal by some tenths of an eV.", "The lowest plasmon is taken as the first energy at which ε₁ rises through zero with an ε₂ under 2, or under 5 if that zero is sharp. The strongest peak of energy loss can lie far higher."], "values": {"unscreened_plasma_energy_of_free_electrons_eV": 4.01, "least_unscreened_plasma_energy_over_polarisations_eV": 2.2, "polarisation_of_plasmon_and_onset": "along a", "lowest_plasmon_eV": 3.08, "interband_onset_eV": null, "width_of_clear_window_above_plasmon_eV": 0.0, "reflectance_percent": {"450 nm": 54, "550 nm": 62, "633 nm": 63, "650 nm": 64}, "permittivity_at_633_nm": {"ε1": -7.8, "ε2": 12}, "interband_ε2": {"0.5 eV": 33, "0.75 eV": 46, "1 eV": 36, "1.25 eV": 25, "1.5 eV": 18, "2 eV": 11, "3 eV": 5.1, "5 eV": 4.1}, "plasmonic_quality_−ε1/ε2_at_633_nm": 0.66, "colour_CIELAB": {"L*": 83, "a*": -3, "b*": 9, "C*": 9}, "sunlight_absorbed_by_an_opaque_piece_percent": 37, "daylight_through_a_10_nm_film_percent": 41, "width_of_hyperbolic_range_eV": 0.0, "absorption_of_a_small_sphere_in_water_um2_per_um3": {"400 to 700 nm": 34, "700 to 1350 nm": 5.0}, "mean_interband_ε2_from_800_to_2500_nm": 33}, "structure": {"cell": {"a": 4.351, "b": 5.822, "c": 9.54}, "sites": [["Sr", "4i", 0, 0, 0.313], ["Cu", "4g", 0, 0.2163, 0], ["Ga", "2b", 0, 0.5, 0.5]], "relaxed_in": "r²SCAN", "starting_structure": "a calculated one from the Alexandria database"}, "ground_state": {"method": "r²SCAN", "program": "dft", "energy_above_hull_meV_per_atom": 45, "magnetic_order": "none"}, "notes_on_the_results": {"notes": ["The free electrons' plasma energy is 4.01 eV (5.2 along a, 4.0 along b and 2.2 along c). The plasmon is given for light polarised along a, where the crystal conducts best. With the transitions between bands, the lowest plasmon lies at 3.08 eV, where that polarisation's ε₁ rises through zero and ε₂, with the free electrons' part, is 2.9. With such a loss a zero counts only if its width is under a fifth of its energy, and this one's width is 0.50 eV. By axis, the lowest plasmons are: 3.08 eV along a, none under 8 eV along b and none under 8 eV (a zero at 0.41 eV is too damped) along c.", "Up to 8 eV, the mean ε₂ of the transitions between bands has a local peak of 47 at 0.8 eV. For light polarised along a, the ε₂ of the transitions between bands is already over 1 at 0.3 eV, the lowest energy that is looked at, so no onset is given. It is over 1 at the plasmon, so no clear window, in which it would stay under 1, opens there.", "At 633 nm, by axis, ε is −13 + 6.2i along a, −9.5 + 19i along b and −0.87 + 11i along c. Depending on the polarisation, it reflects 81% along a, 64% along b and 45% along c, a contrast of 35 points by the unrounded values.", "Between 0.5 and 5 eV, a small sphere of it in water absorbs with its most prominent peak at 2.81 eV, where its cross-section for each volume is 68 μm² per μm³ and ε is −3.2 + 2.4i for the polarisation that absorbs most. By 5 eV that cross-section has risen further, to 86. The sphere's plasmon needs ε₁ near −3.5 and a small ε₂.", "From 2.98 eV to 4.13 eV, ε₁ is negative for one polarisation and positive for another, and that is the widest of several such stretches. But to count as hyperbolic it has to be larger in size than ε₂ in both, and no such range is 0.05 eV wide. Within that stretch it comes nearest at 3.72 eV, where ε is −1.9 + 7.9i along a, −2.2 + 3.6i along b and 2.3 + 6.5i along c."]}, "run_times": {"this_property": ["r²SCAN single point with independent-particle optics (5 atoms, 576 k-points, 288-point k-mesh for the optics, 82 bands, k·p interpolation between the k-points): 61 s on 4 vCPUs (AMD EPYC)."]}}